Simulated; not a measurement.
{"formula": "Sr4Sn2Se9", "space_group": "Pbam", "property": "orbital make-up of the electronic states", "method": {"name": "r²SCAN+rVV10, with Löwdin's projections of the states", "program": "our DFT code", "known_error": "In our tests on 61 crystals, our DFT code and VASP agreed within 0.05 eV on a centre and 1 point on a share nine times in ten, but another choice of orbitals often changes a share by 10 to 60% of itself, and typically moves a centre by 0.1 eV, or by 0.3 for an early metal's d and 0.7 for a metal's p."}, "notes": ["Our DFT code projects the states on free atoms' orbitals, made orthogonal by Löwdin's method, and our own script averages over energy, so counts and shares are approximate.", "A shell's centre is the mean energy of the middle 80% of its filled states, over all its element's atoms, and its marks are the means around their 10% and 90% points. Its count includes its share of the bonds, so a formally empty shell has one too.", "Energies are from the valence-band top, and states are counted down to −17 eV. A shell may have gaps between its marks, so its centre is a mean and needn't be a level. Weight in a distant band can pull a mark far out, and the centre too.", "The shares of the highest filled and the lowest empty state are means over any states that are degenerate with them. Those within 0.3 eV can differ, since a flatter band nearby can outweigh that state.", "The rest of the states lies in shells that aren't named, such as most elements' outer s, or in no orbital, as between the atoms. Most metals' empty p shells aren't projected on, so their neighbours' counts and shares take in part of that weight.", "The empty d shell of Sr is projected on for the shares, and not for the counts.", "The d shell of Sr is wide enough to take in part of the neighbours' states, so its weight in the filled states can be too high.", "These states are calculated without spin–orbit coupling, which would split Se 4p and Sn 5p."], "caution": "The crystal's structure or ground state is in some doubt; see the notes after the results.", "structure": {"cell": {"a": 12.022, "b": 16.105, "c": 8.594}, "sites": [["Sr", "8i", 0.1133, 0.3273, 0.2477], ["Sr", "8i", 0.2451, 0.5729, 0.2514], ["Sn", "4g", 0.0873, 0.8234, 0], ["Sn", "4h", 0.049, 0.8941, 0.5], ["Se", "4e", 0, 0, 0.273], ["Se", "4g", 0.0399, 0.5692, 0], ["Se", "4g", 0.125, 0.1799, 0], ["Se", "4g", 0.2403, 0.9313, 0], ["Se", "4h", 0.0364, 0.5705, 0.5], ["Se", "4h", 0.1344, 0.1863, 0.5], ["Se", "4h", 0.2447, 0.4269, 0.5], ["Se", "8i", 0.1285, 0.7522, 0.2583]], "relaxed_in": "r²SCAN+rVV10", "starting_structure": "a measured one from the Crystallography Open Database"}, "values": {"filled_shells": {"Sn 5s": {"electrons_per_atom": 1.3, "centre_eV": -7.78, "lower_mark_eV": -13.1, "upper_mark_eV": -5.5}, "Sn 5p": {"electrons_per_atom": 2.0, "centre_eV": null, "lower_mark_eV": null, "upper_mark_eV": -2.0}, "Se 4p": {"electrons_per_atom": 4.9, "centre_eV": -2.02, "lower_mark_eV": -4.3, "upper_mark_eV": -0.6}}, "shares_within_0.3_eV_of_the_valence_band_top_percent": {"Se 4p": 90, "Sr 4d": 8, "the rest": 2}, "shares_within_0.3_eV_of_the_conduction_band_bottom_percent": {"Se 4p": 49, "Sn 5s": 28, "Sr 4d": 9, "Sn 5p": 6, "the rest": 9}, "shares_of_the_highest_filled_state_percent": {"Se 4p": 92, "Sr 4d": 7, "the rest": 1}, "shares_of_the_lowest_empty_state_percent": {"Se 4p": 46, "Sn 5s": 27, "Sr 4d": 6, "Sn 5p": 6, "the rest": 14}}, "ground_state": {"method": "r²SCAN+rVV10", "program": "our DFT code", "energy_above_hull_meV_per_atom": 4, "magnetic_order": "none"}, "notes_on_the_results": {"notes": ["Part of Sn 5p lies far down, among the s bands, which pull its lower mark down to −12.4 eV, and can pull its centre too, which comes out at −5.18 eV, so neither is given as a value.", "The remaining notes are on the crystal's structure and ground state.", "At its size, the gap in r²SCAN+rVV10 is typically 20 to 40% too narrow, by our tests, and can be under half the real one."]}, "run_times": {"this_property": ["Our DFT code, r²SCAN+rVV10 single point with density of states, 2 runs (60 atoms, 3×3×3 k-mesh, 140-point k-mesh for the density of states): 29 to 44 min each on 16 vCPUs (Intel Xeon).", "Of these, the runs added for the analysis of the shells (methods run: r²SCAN+rVV10) used 12 vCPU-hours.", "Of these, the runs added for the analysis of the band edges (methods run: r²SCAN+rVV10) used 7.8 vCPU-hours.", "A calculation may also rest on runs that weren't added for it."]}}